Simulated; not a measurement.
{"formula": "BaPd2S4", "space_group": "P2_1/m", "property": "point defect", "of": {"defect": "Se on S's site", "site": ["S", "2e", 0.7964, 0.25, 0.5094]}, "method": {"name": "r²SCAN supercell at one k-point, searched from several starting structures in PBEsol, corrected for its size, and set against HSE06's band edges", "program": "VASP 6.6.1, with our DFT code for the band edges and the permittivity, and pydefect 0.10.1 for the correction", "known_error": "This sort of defect wasn't checked systematically, but donors' levels deeper than 0.1 eV were 0.4 eV from measured ones on average, and anion vacancies' 0.6 eV; formation energies were 0.5 eV off for Schottky and Frenkel pairs, nearly all in halides, and a like calculation of neutral oxygen vacancies was 0.8 eV off."}, "notes": ["An electron that might trap itself beside it wasn't sought. Only the nearest neighbours are listed, so longer bonds may be left out."], "caution": "Some of these results are doubtful; see the notes after them.", "structure": {"cell": {"a": 6.753, "b": 6.82, "c": 7.269, "beta": 110.05}, "sites": [["Ba", "2e", 0.285, 0.25, 0.4945], ["Pd", "2a", 0, 0, 0], ["Pd", "2e", 0.517, 0.25, 0.0109], ["S", "2e", 0.0263, 0.25, 0.7876], ["S", "2e", 0.7964, 0.25, 0.5094], ["S", "4f", 0.3675, 0.0046, 0.1443]], "relaxed_in": "r²SCAN", "starting_structure": "a calculated one from the Materials Project"}, "values": {"host_band_gap_eV": 1.78, "stable_charges": [0], "transition_levels": [], "formation_energy_with_fermi_level_at_valence_band_top_eV": {"0": -0.05}, "formation_energy_with_fermi_level_in_mid_gap_eV": -0.05, "growth_for_these_energies": {"favours_the_defect": "most", "chemical_potentials_from_elements_at_0_K_eV": {"Se": -0.15, "S": -0.27}, "in_equilibrium_with": ["solid BaPd₂Se₄ (structure by analogy)"]}}, "ground_state": {"method": "r²SCAN", "program": "our DFT code", "energy_above_hull_meV_per_atom": 0, "magnetic_order": "none"}, "notes_on_the_results": {"notes": ["Charges from +2 to −4 were calculated, in a supercell of 56 atoms whose images lie 10.5 Å apart. There, at one mean-value k-point, away from Γ, VASP relaxed 25 defect structures with PBEsol, and then, with r²SCAN, the best at each charge that the defect held. A relaxation stops, often at its first step in the second functional, once it is predicted to gain under 4 meV more in the first or 8 meV in the second, and that gain is counted. One that runs out of steps may have up to 50 meV left. The size correction (after Kumagai and Oba) uses a static permittivity of 12.5 to 15.5 by axis. Of three sites it is on the one that is lowest at a charge of 0, by 0.10 and 0.21 eV in PBEsol. Its other charges were started only there, and on another site its levels may differ.", "Aligned by the mean electrostatic potential, HSE06's valence-band top lies 0.50 eV below r²SCAN's, and its conduction-band bottom 0.21 eV above r²SCAN's, whose gap is 1.07 eV with the supercell's settings. Unless it is said below, a deep level stays put while those edges move, so its depth changes by that edge's shift.", "The defect is neutral at every Fermi level, with no level in the gap.", "At a charge of 0, it has 1 S at 2.26 Å, where S had 1 S at 2.09 Å.", "With the Fermi level at the valence-band top, the formation energy is 0.99 eV at a charge of +2, 4.57 eV at −2, 7.13 eV at −3 and 9.81 eV at −4. By these runs those charges are never stable, and in a larger cell the defect may not keep them.", "When neutral it costs about nothing, so it mixes freely with the host.", "The remaining notes are on the crystal's structure and ground state.", "At its size, the gap in r²SCAN is typically 20 to 40% too narrow, by our tests, and can be under half the real one."]}, "run_times": {"this_property": ["Our DFT code, r²SCAN single point (14 atoms, 36 k-points): 8 s on 4 vCPUs (AMD EPYC).", "Our DFT code, HSE06 single point with band energies (14 atoms, 48 k-points, bands at 3 k-points): 3.5 min on 16 vCPUs (AMD EPYC).", "Our DFT code, r²SCAN single point with band energies (14 atoms, 72 k-points, bands at 4 k-points): 13 s on 4 vCPUs (AMD EPYC).", "Our DFT code, r²SCAN DFPT Γ-point phonons, permittivity and Born charges with their ground state (14 atoms, 72 k-points, further k-points of its own for the field's response): 58 s on 16 vCPUs (AMD EPYC).", "pydefect, finite-size charge corrections, 24 runs: 2 s each on 4 vCPUs (AMD EPYC), summing to 48 s.", "Its runs, timed or not, include those on the perfect crystal, and any on an element, but not those behind its hull of competing phases."]}}